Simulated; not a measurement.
{"formula": "LiCdPO4", "space_group": "Pnma", "property": "Bader charges", "method": {"name": "r²SCAN, with Bader's analysis of the density", "program": "our DFT code", "known_error": "In our tests on over 100 crystals, our DFT code's and VASP's mean charges of an element differed by 0.01 e in the median, and by about 0.3 e at most, in perchlorates, where our DFT code's match a calculation with all the electrons."}, "notes": ["A Bader charge is not an oxidation state: in a salt it's usually smaller, and in an alloy it also counts how the atoms share the space.", "Our own script averages the atoms' charges, and gives any maximum of the density on a bond between two like atoms of a non-metal or metalloid to those atoms.", "The remaining notes are on the crystal's structure and ground state.", "The gap in r²SCAN is typically 20 to 30% too narrow, by our tests."], "values": {"mean_charges_e": {"Li": 0.91, "Cd": 1.43, "P": 3.85, "O": -1.55}, "mean_basin_volumes_Å3": {"Li": 3.2, "Cd": 14.7, "P": 2.8, "O": 15.0}}, "structure": {"cell": {"a": 10.726, "b": 6.302, "c": 4.784}, "sites": [["Li", "4a", 0, 0, 0], ["Cd", "4c", 0.2174, 0.25, 0.4538], ["P", "4c", 0.413, 0.25, 0.8957], ["O", "4c", 0.0459, 0.25, 0.7285], ["O", "4c", 0.4099, 0.25, 0.2142], ["O", "8d", 0.1542, 0.5543, 0.2646]], "relaxed_in": "r²SCAN", "starting_structure": "a calculated one from the Materials Project"}, "ground_state": {"method": "r²SCAN", "program": "our DFT code", "energy_above_hull_meV_per_atom": 0, "magnetic_order": "none"}, "run_times": {"this_property": ["Our DFT code, r²SCAN single point with Bader charges (28 atoms, 120 k-points): 14 s on 16 vCPUs (AMD EPYC)."]}}